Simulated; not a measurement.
{"formula": "K2Al2Si3O10", "space_group": "Fdd2", "property": "spin–orbit splittings at the band edges", "method": {"name": "r²SCAN with spin–orbit coupling", "program": "dft", "known_error": "In our tests on 11 semiconductors with no atom heavier than tellurium, r²SCAN's split-off energies were typically 5% under the measured ones (in Carrier and Wei, arXiv:cond-mat/0403409), while its gaps are usually too narrow, and its spin splittings have had only one test against measurement (Sakano et al., arXiv:1205.3005)."}, "notes": ["The bands, and so the gap, were made self-consistent with spin–orbit coupling, with no atom moved.", "The remaining notes are on the crystal's structure and ground state.", "The gap in r²SCAN is typically 20 to 30% too narrow, by our tests."], "values": {"r²SCAN_gap_without_the_coupling_eV": 5.47, "r²SCAN_gap_with_the_coupling_eV": 5.47, "valence_top_at": "Γ", "conduction_bottom_at": "Γ", "valence_spin_splitting_meV": 0, "valence_spin_splitting_coefficient_α_eV_Å": "under 0.05", "conduction_spin_splitting_meV": 0, "conduction_spin_splitting_coefficient_α_eV_Å": "under 0.05"}, "structure": {"cell": {"a": 16.891, "b": 18.171, "c": 6.496}, "sites": [["K", "16b", 0.0504, 0.1836, 0], ["Al", "16b", 0.035, 0.0977, 0.4847], ["Si", "8a", 0, 0, 0.8671], ["Si", "16b", 0.1063, 0.4716, 0.7427], ["O", "16b", 0.0422, 0.0637, 0.7353], ["O", "16b", 0.0524, 0.1936, 0.476], ["O", "16b", 0.0613, 0.4193, 0.9046], ["O", "16b", 0.0671, 0.4613, 0.5121], ["O", "16b", 0.1015, 0.057, 0.3095]], "relaxed_in": "r²SCAN", "starting_structure": "a calculated one from the Materials Project"}, "ground_state": {"method": "r²SCAN", "program": "dft", "energy_above_hull_meV_per_atom": 23, "magnetic_order": "none"}, "notes_on_the_results": {"notes": ["Without the coupling, neither edge is a threefold level that lies clear of the other bands, so no split-off energy is given.", "Spins at the valence edge: the band's two branches lie within 1 meV of each other. Near Γ they have no splitting that is linear in k, or one with a coefficient under 0.05 eV Å.", "Spins at the conduction edge: the band's two branches lie within 1 meV of each other. Near Γ they have no splitting that is linear in k, or one with a coefficient under 0.05 eV Å."]}, "run_times": {"this_property": ["r²SCAN+SOC single point with band energies (34 atoms, 24 k-points, with a search for the band edges over many further k-points): 2.0 min on 16 vCPUs (AMD EPYC)."]}}